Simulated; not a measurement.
{"formula": "C30H28N2NiS4", "space_group": "P-1", "property": "relaxed structure and formation energy", "method": {"name": "r²SCAN+rVV10", "program": "dft", "known_error": "On molecular and organic crystals with hydrogen in our tests, none with a Hubbard U, it put 14 formation energies 0.1 eV per atom below their measured enthalpies, and made volumes 5% too small, on average. Its competing phases and elements may have used any of our builds. Put on one zero, their energies agreed within 0.13 meV per atom in nine of ten, but about one magnetic run in fifty ended in another state."}, "notes": ["DFT took every step of the relaxation. No distortion of lower symmetry was looked for, except any that an order of spins or orbitals brings, so the crystal may be unstable against one.", "The hull is built from a list of measured and predicted phases of these elements, in the same method. Most of those were relaxed by a learned potential and then loosely by DFT, which in a few left the potential's cell as it was.", "In our tests the cohesive energies of 22 transition metals missed by 0.4 eV per atom on average, and a compound carries its elements' errors in proportion.", "The formation energy leaves out zero-point energy, which matters with so much hydrogen.", "The cohesive energy is relative to free atoms, and not to free molecules.", "An organic compound can lie far above the hull and still keep, since its bonds change only over high barriers.", "The groups are judged by their atoms' distances, and leave out bonds to metals.", "A label such as H1 counts that element's sites, in the structure's order.", "Our list of phases has no other structure of this formula, so none was compared."], "caution": "Some of these results are doubtful; see the notes after them.", "values": {"formation_energy_eV_per_atom": -0.019, "energy_above_hull_meV_per_atom": 166, "cohesive_energy_eV_per_atom": 5.0, "band_gap_eV": 1.92, "gap_is_direct": true, "least_direct_gap_eV": 1.92, "density_g_per_cm3": 1.53, "volume_Å3_per_atom": 10.06, "magnetic_order": "none", "covalent_groups_of_non_metals_per_formula_unit": {"C15H14NS2": 2}, "dimensions_of_bonding": 0, "is_polar": false, "nearest_neighbours_Å": {"H–C": 1.08, "N–C": 1.32, "C–C": 1.39, "C–S": 1.72, "Ni–S": 2.19}, "neighbours": {"N": "3 C (1 at 1.32 and 2 at 1.47 Å)", "H1, H2, H3, H4, H5, H6, H7, H8, H9, H10, H11, H12, H13 and H14": "1 C at 1.08 to 1.10 Å", "Ni": "4 S (2 at 2.19 and 2 at 2.20 Å) [NiS₄ square, angles 79 to 101°]", "C1, C2, C3, C5, C6, C7, C8, C10, C11 and C12": "1 H at 1.08 to 1.09 Å and 2 C at 1.39 to 1.40 Å (C–C–C 120 to 121°)", "C4": "1 N at 1.32 Å and 2 S at 1.72 Å", "C9 and C15": "3 C at 1.39 to 1.51 Å", "C13 and C14": "2 H at 1.09 to 1.10 Å (107 to 108° apart), 1 N at 1.47 Å and 1 C at 1.50 to 1.51 Å (N–C–C 113 to 114°)", "S1 and S2": "1 C at 1.72 Å and 1 Ni at 2.19 to 2.20 Å (C–S–Ni 86°)"}, "lowest_mixture_of_other_formulas": [{"formula": "CH4", "space_group": "I-43m", "share_of_atoms": 0.385, "formation_energy_eV_per_atom": -0.258, "structure_is_from": "the Materials Project"}, {"formula": "C", "share_of_atoms": 0.385}, {"formula": "(NH4)2S", "space_group": "Fm-3m", "share_of_atoms": 0.127, "formation_energy_eV_per_atom": -0.377, "structure_is_from": "OQMD"}, {"formula": "(NH4)2S5", "space_group": "P2_1/c", "share_of_atoms": 0.058, "formation_energy_eV_per_atom": -0.3, "structure_is_from": "the Materials Project"}, {"formula": "NiS2", "space_group": "Pa-3", "share_of_atoms": 0.046, "formation_energy_eV_per_atom": -0.46, "structure_is_from": "the Materials Project"}], "energy_above_that_mixture_meV_per_atom": 166}, "structure": {"cell": {"a": 6.312, "b": 10.319, "c": 10.895, "alpha": 75.21, "beta": 83.5, "gamma": 72.55}, "sites": [["N", "2i", 0.4144, 0.125, 0.1665], ["H", "2i", 0.0519, 0.0917, 0.398], ["H", "2i", 0.0388, 0.3901, 0.6123], ["H", "2i", 0.1471, 0.7569, 0.4568], ["H", "2i", 0.1368, 0.6423, 0.1824], ["H", "2i", 0.1682, 0.4282, 0.1101], ["H", "2i", 0.1332, 0.7089, 0.8287], ["H", "2i", 0.1644, 0.4962, 0.7535], ["H", "2i", 0.2841, 0.8439, 0.9125], ["H", "2i", 0.3438, 0.9578, 0.699], ["H", "2i", 0.3669, 0.779, 0.5948], ["H", "2i", 0.4322, 0.3777, 0.5441], ["H", "2i", 0.4684, 0.6806, 0.2507], ["H", "2i", 0.4444, 0.9579, 0.3241], ["H", "2i", 0.4842, 0.2476, -0.0067], ["Ni", "1a", 0, 0, 0], ["C", "2i", 0.0232, 0.2397, 0.5114], ["C", "2i", 0.1353, 0.1539, 0.4307], ["C", "2i", 0.1289, 0.3208, 0.5521], ["C", "2i", 0.2746, 0.0853, 0.1124], ["C", "2i", 0.2957, 0.5637, 0.1832], ["C", "2i", 0.3136, 0.4443, 0.1416], ["C", "2i", 0.2934, 0.6319, 0.825], ["C", "2i", 0.3112, 0.5127, 0.7827], ["C", "2i", 0.3556, 0.1475, 0.391], ["C", "2i", 0.3491, 0.3138, 0.5139], ["C", "2i", 0.4831, 0.5852, 0.2215], ["C", "2i", 0.4619, 0.226, 0.4354], ["C", "2i", 0.4768, 0.0598, 0.2992], ["C", "2i", 0.4593, 0.7822, 0.9099], ["C", "2i", 0.5192, 0.3455, 0.1378], ["S", "2i", 0.137, 0.9636, 0.1862], ["S", "2i", 0.2018, 0.1465, 0.9563]], "relaxed_in": "r²SCAN+rVV10", "before_relaxation": {"source": "a measured one from the Crystallography Open Database", "space_group": "P-1", "cell": {"a": 6.47, "b": 10.573, "c": 11.082, "alpha": 76.8, "beta": 84.59, "gamma": 73.69}, "sites": [["N", "2i", 0.4084, 0.1266, 0.1648], ["H", "2i", 0.0689, 0.1116, 0.391], ["H", "2i", 0.0813, 0.3616, 0.6082], ["H", "2i", 0.1032, 0.7558, 0.4704], ["H", "2i", 0.1438, 0.6182, 0.1801], ["H", "2i", 0.1796, 0.4177, 0.115], ["H", "2i", 0.1911, 0.6817, 0.8293], ["H", "2i", 0.2318, 0.4866, 0.7605], ["H", "2i", 0.318, 0.8279, 0.9072], ["H", "2i", 0.3767, 0.9515, 0.6997], ["H", "2i", 0.3915, 0.7885, 0.5822], ["H", "2i", 0.4293, 0.3517, 0.5497], ["H", "2i", 0.4362, 0.6605, 0.2447], ["H", "2i", 0.436, 0.9783, 0.3179], ["H", "2i", 0.4862, 0.2425, 0.0062], ["Ni", "1a", 0, 0, 0], ["C", "2i", 0.0402, 0.2387, 0.5059], ["C", "2i", 0.1443, 0.1592, 0.4227], ["C", "2i", 0.1506, 0.3084, 0.5523], ["C", "2i", 0.2699, 0.0877, 0.1113], ["C", "2i", 0.278, 0.5562, 0.1794], ["C", "2i", 0.2998, 0.436, 0.1396], ["C", "2i", 0.3275, 0.6226, 0.8264], ["C", "2i", 0.3508, 0.5055, 0.7859], ["C", "2i", 0.3571, 0.1491, 0.386], ["C", "2i", 0.357, 0.3018, 0.5189], ["C", "2i", 0.4523, 0.5816, 0.2167], ["C", "2i", 0.4632, 0.2193, 0.4376], ["C", "2i", 0.4689, 0.0648, 0.2948], ["C", "2i", 0.4702, 0.781, 0.9084], ["C", "2i", 0.4987, 0.3455, 0.1371], ["S", "2i", 0.1357, 0.9689, 0.183], ["S", "2i", 0.2006, 0.1431, 0.9584]]}}, "measured": ["Measured at an unlisted temperature: a = 6.470 Å, b = 10.573 Å, c = 11.082 Å, α = 76.80°, β = 84.59° and γ = 73.69° (Singh et al., CrystEngComm, 2013; COD 7214596). The relaxed volume is 7.6% smaller. In the measured cell, the relaxed fractional coordinates put every atom but H within 0.25 Å of its measured place, and every H within 0.43 Å. A measured place of H is often rough, above all where it was found with X-rays, which hardly see H and put it too near the atom that it is bonded to."], "notes_on_the_results": {"notes": ["Its volume ends 8% smaller than in the measured structure from which it began. The calculation leaves out thermal and zero-point expansion.", "The strongest bonds, judged by their lengths, form separate NiC₃₀N₂H₂₈S₄ groups, and the shortest contact between those is H–H at 2.25 Å. Between atoms other than H it is Ni–C at 3.32 Å.", "Started from a learned potential's guess instead, DFT ends with 58 of the 65 atoms over 0.15 Å from the places that are given, by up to 1.85 Å for H, in a cell that is strained by up to 8%. That is 37 meV higher for all 65 atoms together, though on another k-mesh.", "The formation energy is relative to N₂ molecules, H₂ molecules, ferromagnetic fcc Ni, graphite and orthorhombic S₈.", "No moments survive from a start with parallel spins.", "The band gap is direct, at the zone-boundary point k = (0, 0.5, 0). The valence bands are as high at the zone-boundary point k = (0, 0.5, 0.5), to within 0.01 eV. Here k is in the reciprocal axes of the conventional cell.", "In our tests on crystals of molecules, so narrow a gap in r²SCAN+rVV10 was typically 40 to 50% narrower than HSE06's."]}, "run_times": {"relaxation_and_ground_state": ["The learned potential PET-OMat, first guess at the structure, which DFT may not use (65 atoms): 66 s on 4 vCPUs (AMD EPYC).", "r²SCAN+rVV10 single point, 2 runs (65 atoms, spin-polarised): 17 s (12 k-points) and 21 s (16 k-points) on 16 vCPUs.", "r²SCAN+rVV10 relaxation, 6 runs (65 atoms): from 10 s (16 k-points, 2 steps) to 46 s (72 k-points, 2 steps) on 16 vCPUs, summing to 2.9 min.", "r²SCAN+rVV10 single point with band energies, 2 runs (65 atoms, 16 k-points): 22 s (bands at 46 k-points) and 28 s (bands at 86 k-points) on 16 vCPUs (AMD EPYC).", "Together these used 75 vCPU-minutes."]}}